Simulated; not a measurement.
{"molecule": "Mo(NtBu)H2", "what": "How (tert-butylimido)dihydridomolybdenum ionises, takes up an electron and breaks into ions, in the gas", "formula": "C4H11MoN", "ligands": {"NtBu": "tert-butylimido"}, "about": "Each species is calculated as one molecule in vacuum, in its lowest form found. Molecules are chosen to fill series, and some have never been made.", "series": ["The ions of M(NtBu)H2, in the gas", "The ions of Mo(NtBu)X2, in the gas", "The ions of Mo(NtBu)ₙH2, in the gas", "The ions of Mo(NtBu)Hₙ, in the gas", "Ions by the loss of NtBu from M(NtBu)H2, in the gas", "Ions by the loss of NtBu from Mo(NtBu)X2, in the gas", "Ions by the loss of NtBu from Mo(NtBu)Hₙ, in the gas", "Ions by the loss of H from M(NtBu)H2, in the gas", "Ions by the loss of X from Mo(NtBu)X2, in the gas", "Ions by the loss of H from Mo(NtBu)ₙH2, in the gas"], "method": {"program": "PySCF 2.15.1, with density fitting. Our own code converges most of its orbitals, by direct minimisation, moves the atoms, and does some of its sums in a faster order.", "structures": "Relaxed in ωB97X-D3(BJ) and def2-TZVP (def2-SVP on C and H past 12 atoms), with core potentials beyond Kr, and with diffuse s and p functions for an anion. Differences of its forces gave the harmonic vibrations. Hirshfeld's charges and spins rest on spherical, spin-restricted Hartree–Fock atoms in their ground configurations, with fractional fillings.", "search": "A neutral's shapes, conformers and spins were searched with the learned potential OrbMol-v2, and then with DFT. Each ion was relaxed in its likely spins, first in def2-SVP, from the neutral's structure, from forms that the potential proposed and, with up to 8 atoms, from stretched and bent ones. It's the lowest form that any start reached, even if its bonds changed. Other isomers weren't searched for, and may lie lower.", "energies": "Differences of single points on those structures, with all electrons and scalar relativity (X2C), in x2c-TZVPPall with diffuse s, p and d functions (on H, x2c-TZVPall with a diffuse s). Each electronic state is the lowest found in ωB97X-D3(BJ), and the other methods start from it. Open shells are unrestricted, and so is a singlet where that was found to lower it. The main method is ωB97M-V, whose VV10 term is added after convergence, and B2GP-PLYP is a double hybrid. Each species has the spin that is lowest in ωB97M-V, unless all three other functionals put another lower. PBE0, and r²SCAN more so, tend to spread a hole or an extra electron too widely, which makes such ions too stable. An anion counts only if it holds its electron, in ωB97M-V and at its own structure, since the energy of one that doesn't depends on the basis.", "CCSD(T)": "On BHandHLYP's determinant of the same state, in x2c-QZVPPall with diffuse s to f functions (on H, x2c-TZVPPall with diffuse s and p). The empty orbitals are cut to the natural ones with fillings over about 10⁻⁴, and MP2 adds the rest. The valence is correlated, with the outer core of groups 1 to 12 and the filled d shell of groups 13 and 14. It isn't extrapolated to a complete basis.", "shared_terms": "Every method's value includes the same spin–orbit shift, from two-component X2C with Boettger's screening, in a split-valence basis, with 30% exact and 70% non-collinear Slater exchange, whose spin part is scaled where a transition metal's spin would otherwise change. In tests that scaling itself lowered a state by up to 0.14 eV (2% of an ionisation energy), and which states had it isn't recorded. The shift can also miss much of a degenerate level's lowering, which matters most in small radicals of heavy metals. Adiabatic values and thresholds are for 0 K, with the same unscaled zero-point energies. Vertical ones have none. An affinity is positive where the anion lies below the neutral."}, "checks_against_measurements": ["On 24 measured vertical ionisation energies of transition metals' compounds (d⁰ and d¹⁰ halides and oxides, metallocenes and two carbonyls), ωB97M-V is off by a mean of 0.22 eV (2.3%), which passes the limit of 5% that was set beforehand, as do its trends. It had no case like this one, so this counts as unchecked.", "On 23 measured adiabatic ionisation energies of transition metals' compounds (small oxides, carbonyls, Cp compounds and three monofluorides), ωB97M-V is off by a mean of 0.22 eV (2.9%), which passes the limit of 5% that was set beforehand, as do its trends. It had no case like this one, so this counts as unchecked.", "On 36 measured adiabatic electron affinities of transition metals' compounds (mostly oxides and carbonyls, with only two halides), ωB97M-V is off by a mean of 0.20 eV (9.8%), which passes the limit of 12% that was set beforehand, as do its trends. It had no case like this one, so this counts as unchecked.", "On 14 measured vertical detachment energies (two thirds of them of metal halides' closed-shell anions), ωB97M-V is off by a mean of 0.13 eV (2.7%), but that is too few to judge. It gave no value for 1 more. Its mean signed error is -2.0%, and its largest is 0.22 eV. Its differences between related molecules are 17% off, and 5 of the 5 that are clearly not zero have the right sign. The other methods' mean errors are PBE0-D3(BJ) 11.1% on 14, r²SCAN-D4 15.0% on 14, B2GP-PLYP-D3(BJ) 5.4% on 14, CCSD(T) 1.2% on 14.", "On 16 measured thresholds of dissociative ionisation (of halomethanes, three hydrides and three carbonyls), ωB97M-V is off by a mean of 0.25 eV (2.1%), which passes the limit of 3% that was set beforehand, as do its trends. It had no case like this one, so this counts as unchecked.", "Vertical affinities and the other thresholds have no check of their own."], "check_of_the_search": "120 of these molecules, of up to 25 atoms, were drawn at random and calculated again from other starts, with twice the search. Of 63 main-group ones, 59 kept their ionisation energies and adiabatic affinity within 0.05 eV (about 0.5% of an ionisation energy), and in 1 a value changed by over 0.2 eV or only one search found the ion. Of 57 with a transition metal, 54 kept their ionisation energies and adiabatic affinity within 0.05 eV (about 0.5% of an ionisation energy), and in none a value changed by over 0.2 eV or only one search found the ion.", "check_in_a_second_code": "Psi4 1.11 repeated ωB97M-V's single points for 56 small molecules drawn at random, from its own first guess and with no search for the electronic state. Of 99 adiabatic ionisation energies and affinities, 88 agree within 0.02 eV (about 0.2% of an ionisation energy, or 1% of an affinity), and 9 differ by over 0.1 eV. In 8 of those Psi4's total energies are the higher, as they would be if it stopped in a higher state. The median difference is 0.3 meV. ", "doubts": ["Some of these results are doubtful; see the notes after them."], "ionisation": {"vertical_ionisation_energy": {"eV": {"ωB97M-V": 8.22, "PBE0-D3(BJ)": 8.21, "r²SCAN-D4": 8.15, "B2GP-PLYP-D3(BJ)": 8.34, "CCSD(T)": 8.29}, "agreement": "They agree on its sign, and span 0.19 eV (2% of ωB97M-V's).", "of_which_eV": {"spin–orbit": -0.01}}, "adiabatic_ionisation_energy": {"eV": {"ωB97M-V": 6.84, "PBE0-D3(BJ)": 6.73, "r²SCAN-D4": 6.66, "B2GP-PLYP-D3(BJ)": 6.64, "CCSD(T)": 6.71}, "agreement": "They agree on its sign, and span 0.20 eV (3% of ωB97M-V's).", "of_which_eV": {"zero-point": 0.08, "spin–orbit": 0.01}}, "the_ion's_relaxation_from_the_neutral's_structure_in_ωB97M-V_eV": -1.48, "the_orbital_that_is_emptied_in_ωB97M-V": {"percent_on": {"Mo 4d": 69, "Mo 5s": 22}, "rms_radius_Å": 1.4, "without_that_electron_it_is_a": "doublet"}}, "attachment": {"vertical_electron_affinity": {"eV": {"ωB97M-V": 0.77, "PBE0-D3(BJ)": 0.61, "r²SCAN-D4": 0.67, "B2GP-PLYP-D3(BJ)": 0.76, "CCSD(T)": 0.8}, "agreement": "They agree on its sign, and span 0.19 eV (25% of ωB97M-V's).", "of_which_eV": {"spin–orbit": 0.01}}, "adiabatic_electron_affinity": {"eV": {"ωB97M-V": 1.08, "PBE0-D3(BJ)": 1.04, "r²SCAN-D4": 1.1, "B2GP-PLYP-D3(BJ)": 0.94, "CCSD(T)": 1.03}, "agreement": "They agree on its sign, and span 0.16 eV (15% of ωB97M-V's).", "of_which_eV": {"zero-point": 0.07, "spin–orbit": 0.0}}, "anion's_vertical_detachment_energy": {"eV": {"ωB97M-V": 1.73, "PBE0-D3(BJ)": 1.69, "r²SCAN-D4": 1.72, "B2GP-PLYP-D3(BJ)": 1.76, "CCSD(T)": 1.65}, "agreement": "They agree on its sign, and span 0.11 eV (6% of ωB97M-V's).", "of_which_eV": {"spin–orbit": 0.0}}, "the_ion's_relaxation_from_the_neutral's_structure_in_ωB97M-V_eV": -0.25, "the_extra_electron's_orbital_in_the_relaxed_anion_in_ωB97M-V": {"percent_on": {"Mo 4d": 65, "N 2p": 14, "H 1s": 4, "beyond the free atoms' filled and partly filled shells": 7}, "rms_radius_Å": 1.7, "without_that_electron_it_is_a": "triplet"}}, "breaking": {"a_threshold_is": "The least energy that an electron has to bring, for two parts at rest in their lowest forms. An ion can appear later than that, since no barrier or rate of breaking is calculated, and attachment happens only at the molecule's resonances, which aren't calculated either. A negative threshold means that the step gives out energy. To break a bond into neutrals or an ion pair, an electron usually has to excite the molecule first, which can take several eV more than the energy given. Only the breaks that are listed were calculated, and another, such as one within a ligand or the loss of H2 or HX, may need less.", "breaks": [{"parts": [{"species": "MoH2", "name": "molybdenum dihydride", "spins": {"MoH2": "quintet", "MoH2⁺": "sextet", "MoH2⁻": "sextet"}, "in_ωB97M-V_eV": {"adiabatic ionisation energy, to MoH2⁺ (rearranged)": 7.0, "adiabatic electron affinity": 1.02}, "notes": ["MoH2⁺ has 1 new H–H contact at a bonding distance (0.77 Å).", "In the search's def2-SVP, the lowest form with the neutral's bonds is a quartet 0.9 eV higher, which may not be a minimum."]}, {"species": "NtBu", "name": "tert-butylnitrene", "spins": {"NtBu": "triplet", "NtBu⁺": "doublet", "NtBu⁻": "doublet"}, "in_ωB97M-V_eV": {"adiabatic ionisation energy, to NtBu⁺ (rearranged)": 6.0, "adiabatic electron affinity": 0.28}, "notes": ["NtBu⁺ has 1 stretched or broken C–C bond (2.60 Å) and 1 new C–N contact at a bonding distance (1.42 Å)."]}], "thresholds": [{"bond dissociation energy at 0 K": "Mo(NtBu)H2 → MoH2 + NtBu", "eV": {"ωB97M-V": 4.38, "PBE0-D3(BJ)": 4.27, "r²SCAN-D4": 4.31, "B2GP-PLYP-D3(BJ)": 4.8, "CCSD(T)": 4.75}, "agreement": "They agree on its sign, and span 0.53 eV (12% of ωB97M-V's).", "of_which_eV": {"zero-point": -0.13, "spin–orbit": 0.01}}, {"dissociative ionisation": "e⁻ + Mo(NtBu)H2 → MoH2⁺ (rearranged) + NtBu + 2 e⁻", "eV": {"ωB97M-V": 11.38, "PBE0-D3(BJ)": 11.38, "r²SCAN-D4": 11.63, "B2GP-PLYP-D3(BJ)": 11.76, "CCSD(T)": 11.77}, "agreement": "They agree on its sign, and span 0.39 eV (3% of ωB97M-V's).", "of_which_eV": {"zero-point": -0.03, "spin–orbit": 0.01}, "dissociation_energy_of_Mo(NtBu)H2⁺_into_these_in_ωB97M-V_eV": 4.54}, {"dissociative ionisation": "e⁻ + Mo(NtBu)H2 → MoH2 + NtBu⁺ (rearranged) + 2 e⁻", "eV": {"ωB97M-V": 10.39, "PBE0-D3(BJ)": 10.19, "r²SCAN-D4": 10.21, "B2GP-PLYP-D3(BJ)": 10.8, "CCSD(T)": 10.9}, "agreement": "They agree on its sign, and span 0.71 eV (7% of ωB97M-V's).", "of_which_eV": {"zero-point": -0.13, "spin–orbit": 0.01}, "dissociation_energy_of_Mo(NtBu)H2⁺_into_these_in_ωB97M-V_eV": 3.55}, {"dissociative attachment": "e⁻ + Mo(NtBu)H2 → MoH2⁻ + NtBu", "eV": {"ωB97M-V": 3.37, "PBE0-D3(BJ)": 3.28, "r²SCAN-D4": 3.34, "B2GP-PLYP-D3(BJ)": 3.87, "CCSD(T)": 3.68}, "agreement": "They agree on its sign, and span 0.59 eV (18% of ωB97M-V's).", "of_which_eV": {"zero-point": -0.2, "spin–orbit": 0.0}, "dissociation_energy_of_Mo(NtBu)H2⁻_into_these_in_ωB97M-V_eV": 4.45}, {"dissociative attachment": "e⁻ + Mo(NtBu)H2 → MoH2 + NtBu⁻", "eV": {"ωB97M-V": 4.11, "PBE0-D3(BJ)": 4.07, "r²SCAN-D4": 4.02, "B2GP-PLYP-D3(BJ)": 4.55, "CCSD(T)": 4.43}, "agreement": "They agree on its sign, and span 0.53 eV (13% of ωB97M-V's).", "of_which_eV": {"zero-point": -0.21, "spin–orbit": 0.01}, "dissociation_energy_of_Mo(NtBu)H2⁻_into_these_in_ωB97M-V_eV": 5.19}, {"ion pair": "e⁻ + Mo(NtBu)H2 → MoH2⁻ + NtBu⁺ (rearranged) + e⁻", "eV": {"ωB97M-V": 9.37, "PBE0-D3(BJ)": 9.2, "r²SCAN-D4": 9.24, "B2GP-PLYP-D3(BJ)": 9.87, "CCSD(T)": 9.83}, "agreement": "They agree on its sign, and span 0.67 eV (7% of ωB97M-V's).", "of_which_eV": {"zero-point": -0.2, "spin–orbit": 0.0}}]}, {"parts": [{"species": "Mo(NtBu)H", "name": "(tert-butylimido)hydridomolybdenum", "spins": {"Mo(NtBu)H": "quartet", "Mo(NtBu)H⁺": "triplet", "Mo(NtBu)H⁻": "triplet"}, "in_ωB97M-V_eV": {"adiabatic ionisation energy": 6.51, "adiabatic electron affinity": 0.91}}, {"species": "H", "name": "hydrogen atom", "spins": {"H": "doublet", "H⁺": "singlet", "H⁻": "singlet"}, "in_ωB97M-V_eV": {"adiabatic ionisation energy": 13.45, "adiabatic electron affinity": 0.76}}], "thresholds": [{"bond dissociation energy at 0 K": "Mo(NtBu)H2 → Mo(NtBu)H + H", "eV": {"ωB97M-V": 2.84, "PBE0-D3(BJ)": 2.68, "r²SCAN-D4": 2.74, "B2GP-PLYP-D3(BJ)": 2.82, "CCSD(T)": 2.81}, "agreement": "They agree on its sign, and span 0.16 eV (6% of ωB97M-V's).", "of_which_eV": {"zero-point": -0.16, "spin–orbit": 0.01}}, {"dissociative ionisation": "e⁻ + Mo(NtBu)H2 → Mo(NtBu)H⁺ + H + 2 e⁻", "eV": {"ωB97M-V": 9.35, "PBE0-D3(BJ)": 9.16, "r²SCAN-D4": 9.2, "B2GP-PLYP-D3(BJ)": 9.25, "CCSD(T)": 9.27}, "agreement": "They agree on its sign, and span 0.19 eV (2% of ωB97M-V's).", "of_which_eV": {"zero-point": -0.12, "spin–orbit": 0.01}, "dissociation_energy_of_Mo(NtBu)H2⁺_into_these_in_ωB97M-V_eV": 2.52}, {"dissociative ionisation": "e⁻ + Mo(NtBu)H2 → Mo(NtBu)H + H⁺ + 2 e⁻", "eV": {"ωB97M-V": 16.3, "PBE0-D3(BJ)": 16.32, "r²SCAN-D4": 16.35, "B2GP-PLYP-D3(BJ)": 16.39, "CCSD(T)": 16.41}, "agreement": "They agree on its sign, and span 0.11 eV (1% of ωB97M-V's).", "of_which_eV": {"zero-point": -0.16, "spin–orbit": 0.01}, "dissociation_energy_of_Mo(NtBu)H2⁺_into_these_in_ωB97M-V_eV": 9.46}, {"dissociative attachment": "e⁻ + Mo(NtBu)H2 → Mo(NtBu)H⁻ + H", "eV": {"ωB97M-V": 1.94, "PBE0-D3(BJ)": 2.05, "r²SCAN-D4": 2.14, "B2GP-PLYP-D3(BJ)": 2.0, "CCSD(T)": 1.88}, "agreement": "They agree on its sign, and span 0.26 eV (13% of ωB97M-V's).", "of_which_eV": {"zero-point": -0.19, "spin–orbit": -0.01}, "dissociation_energy_of_Mo(NtBu)H2⁻_into_these_in_ωB97M-V_eV": 3.02}, {"dissociative attachment": "e⁻ + Mo(NtBu)H2 → Mo(NtBu)H + H⁻", "eV": {"ωB97M-V": 2.08, "PBE0-D3(BJ)": 2.1, "r²SCAN-D4": 2.06, "B2GP-PLYP-D3(BJ)": 2.31, "CCSD(T)": 2.09}, "agreement": "They agree on its sign, and span 0.25 eV (12% of ωB97M-V's).", "of_which_eV": {"zero-point": -0.16, "spin–orbit": 0.01}, "dissociation_energy_of_Mo(NtBu)H2⁻_into_these_in_ωB97M-V_eV": 3.16}, {"ion pair": "e⁻ + Mo(NtBu)H2 → Mo(NtBu)H⁺ + H⁻ + e⁻", "eV": {"ωB97M-V": 8.59, "PBE0-D3(BJ)": 8.57, "r²SCAN-D4": 8.53, "B2GP-PLYP-D3(BJ)": 8.75, "CCSD(T)": 8.55}, "agreement": "They agree on its sign, and span 0.22 eV (3% of ωB97M-V's).", "of_which_eV": {"zero-point": -0.12, "spin–orbit": 0.01}}]}], "notes": ["In ωB97M-V the lowest dissociative ionisation here is e⁻ + Mo(NtBu)H2 → Mo(NtBu)H⁺ + H + 2 e⁻, at 9.35 eV. It's the lowest in the other methods too.", "In ωB97M-V the lowest dissociative attachment here is e⁻ + Mo(NtBu)H2 → Mo(NtBu)H⁻ + H, at 1.94 eV. Another is lower in r²SCAN-D4."]}, "structures": [{"species": "Mo(NtBu)H2", "spin": "triplet", "⟨S²⟩_in_ωB97M-V": 2.03, "spins_relaxed": ["singlet", "triplet"], "electronic_energies_of_other_low_spins_over_this_one_eV": {"singlet": {"ωB97M-V": 0.37, "PBE0-D3(BJ)": 0.37, "r²SCAN-D4": 0.26, "B2GP-PLYP-D3(BJ)": 0.24, "note": "This is a mixture of spins (⟨S²⟩ is 1.00 in ωB97M-V), so the pure singlet's gap may differ much. It's probably about twice as large."}}, "starts_relaxed": {"by the learned potential": 66, "by DFT": 3}, "in_ωB97X-D3(BJ)": {"parts": [{"part": "Mo", "count": 1, "Hirshfeld_charge_e": 0.51, "Hirshfeld_spin": 2.06}, {"part": "NtBu", "count": 1, "distances_Å": {"Mo–N": 1.685}, "Hirshfeld_charge_e": -0.12, "Hirshfeld_spin": -0.09}, {"part": "H", "count": 2, "distances_Å": {"Mo–H": 1.767}, "Hirshfeld_charge_e": -0.2, "Hirshfeld_spin": 0.01}], "angles_degrees": {"H–Mo–H": [135], "H–Mo–N": [112, 113]}, "zero_point_energy_eV": 3.752, "atoms_Å": "Mo 0.000 0.000 0.000; C 0.408 3.835 -0.370; C -0.776 2.941 -0.760; C -2.036 3.333 0.021; C -1.028 3.001 -2.272; N -0.423 1.578 -0.413; H 0.184 4.885 -0.616; H 0.605 3.764 0.711; H 1.316 3.533 -0.913; H -2.871 2.662 -0.234; H -2.331 4.366 -0.222; H -1.854 3.262 1.104; H -0.127 2.698 -2.825; H -1.851 2.326 -2.552; H -1.301 4.026 -2.572; H -0.636 -0.486 1.575; H 0.994 -0.778 -1.236"}}, {"species": "Mo(NtBu)H2⁺", "spin": "doublet", "⟨S²⟩_in_ωB97M-V": 0.77, "spins_relaxed": ["doublet", "quartet"], "starts_relaxed": {"by the learned potential": 30, "by DFT": 4}, "in_ωB97X-D3(BJ)": {"parts": [{"part": "Mo", "count": 1, "Hirshfeld_charge_e": 0.92, "Hirshfeld_spin": 1.08}, {"part": "NtBu", "count": 1, "distances_Å": {"Mo–N": 1.644}, "Hirshfeld_charge_e": 0.21, "Hirshfeld_spin": -0.11}, {"part": "H", "count": 2, "distances_Å": {"Mo–H": 1.662}, "Hirshfeld_charge_e": -0.06, "Hirshfeld_spin": 0.01}], "angles_degrees": {"H–Mo–H": [95], "H–Mo–N": [92]}, "zero_point_energy_eV": 3.833, "atoms_Å": "Mo 0.000 0.000 0.000; C -0.019 3.866 -0.080; C -1.023 2.859 -0.653; C -2.378 2.927 0.060; C -1.164 2.983 -2.174; N -0.482 1.524 -0.386; H -0.399 4.882 -0.258; H 0.105 3.729 1.004; H 0.961 3.776 -0.573; H -3.068 2.165 -0.329; H -2.819 3.919 -0.117; H -2.261 2.787 1.145; H -0.189 2.890 -2.675; H -1.852 2.221 -2.571; H -1.577 3.975 -2.410; H -0.354 0.244 1.605; H -1.494 -0.620 -0.382"}}, {"species": "Mo(NtBu)H2⁻", "spin": "quartet", "⟨S²⟩_in_ωB97M-V": 3.77, "spins_relaxed": ["doublet", "quartet"], "electronic_energies_of_other_low_spins_over_this_one_eV": {"doublet": {"ωB97M-V": 0.22, "PBE0-D3(BJ)": 0.33, "r²SCAN-D4": 0.31, "B2GP-PLYP-D3(BJ)": 0.11}}, "starts_relaxed": {"by the learned potential": 52, "by DFT": 5}, "in_ωB97X-D3(BJ)": {"parts": [{"part": "Mo", "count": 1, "Hirshfeld_charge_e": 0.09, "Hirshfeld_spin": 2.83}, {"part": "NtBu", "count": 1, "distances_Å": {"Mo–N": 1.776}, "Hirshfeld_charge_e": -0.56, "Hirshfeld_spin": 0.08}, {"part": "H", "count": 2, "distances_Å": {"Mo–H": 1.808}, "Hirshfeld_charge_e": -0.27, "Hirshfeld_spin": 0.04}], "angles_degrees": {"H–Mo–H": [110], "H–Mo–N": [118]}, "zero_point_energy_eV": 3.687, "atoms_Å": "Mo 0.000 0.000 0.000; C 0.320 3.367 -0.266; C -0.958 2.755 -0.870; C -2.191 3.366 -0.181; C -1.009 3.065 -2.377; N -0.974 1.320 -0.682; H 0.351 4.465 -0.398; H 0.371 3.138 0.810; H 1.208 2.926 -0.746; H -3.109 2.914 -0.590; H -2.240 4.462 -0.323; H -2.160 3.146 0.898; H -0.128 2.630 -2.875; H -1.907 2.608 -2.822; H -1.029 4.154 -2.571; H 0.195 -0.071 1.796; H 1.556 -0.418 -0.819"}}], "notes_on_the_results": {"doubts": ["ωB97M-V is 0.52 eV from CCSD(T) for e⁻ + Mo(NtBu)H2 → MoH2 + NtBu⁺ (rearranged) + 2 e⁻ (and over 0.35 eV for 3 more thresholds), so the main value is unsure.", "CCSD(T) is unsure, since its triples move it by 0.84 eV for e⁻ + Mo(NtBu)H2 → MoH2⁺ (rearranged) + NtBu + 2 e⁻ (and over 0.6 eV for 2 more thresholds).", "In the reference determinant of B2GP-PLYP-D3(BJ), Mo(NtBu)H2⁺ is a mixture of spins (⟨S²⟩ is 0.94, against 0.75 for a pure doublet), which makes B2GP-PLYP-D3(BJ) less sure.", "In the reference determinant of B2GP-PLYP-D3(BJ), Mo(NtBu)H⁺ is a mixture of spins (⟨S²⟩ is 2.32, against 2.00 for a pure triplet), which makes B2GP-PLYP-D3(BJ) less sure.", "The methods disagree on the spin of Mo(NtBu)H⁻: the quintet is lower in PBE0-D3(BJ) and r²SCAN-D4, by up to 0.15 eV. The relaxed Mo(NtBu)H⁻ is taken as the triplet in every method.", "In the reference determinant of B2GP-PLYP-D3(BJ), Mo(NtBu)H⁻ is a mixture of spins (⟨S²⟩ is 2.41, against 2.00 for a pure triplet), which makes B2GP-PLYP-D3(BJ) less sure.", "In the reference determinant of B2GP-PLYP-D3(BJ), Mo(NtBu)H2⁺ at the neutral's structure is a mixture of spins (⟨S²⟩ is 0.99, against 0.75 for a pure doublet), which makes B2GP-PLYP-D3(BJ) less sure.", "In the reference determinant of B2GP-PLYP-D3(BJ), Mo(NtBu)H2⁻ at the neutral's structure is a mixture of spins (⟨S²⟩ is 0.92, against 0.75 for a pure doublet), which makes B2GP-PLYP-D3(BJ) less sure.", "In the reference determinant of B2GP-PLYP-D3(BJ), Mo(NtBu)H2 at the anion's structure is a mixture of spins (⟨S²⟩ is 2.34, against 2.00 for a pure triplet), which makes B2GP-PLYP-D3(BJ) less sure."]}, "run_times": ["search over shapes, conformers and spins, with the learned potential OrbMol-v2, 4 runs (3 to 17 atoms): 11 to 76 s each on 4 vCPUs (AMD EPYC).", "ωB97X-D3(BJ) relaxations of a neutral species, with its vibrations, and its single points in four functionals and with spin–orbit coupling, and its ions at that structure, its Hartree–Fock orbitals and its dipole in small fields, in PySCF, 2 runs (16 to 17 atoms): 1,459 to 1,838 s each on 8 vCPUs (AMD EPYC, Intel Xeon).", "CCSD(T) in a quadruple-zeta basis, in PySCF, 12 runs (16 to 17 atoms): 3,262 to 9,724 s each on 16 vCPUs (AMD EPYC, Intel Xeon).", "search over the ions' shapes, conformers and spins, with the learned potential OrbMol-v2, 4 runs (3 to 17 atoms): 19 to 147 s each on 4 vCPUs (AMD EPYC).", "ωB97X-D3(BJ) relaxations of a cation, with its vibrations, and its single points in four functionals and with spin–orbit coupling, in PySCF, 2 runs (16 to 17 atoms): 1,065 to 1,084 s each on 8 vCPUs (AMD EPYC).", "ωB97X-D3(BJ) relaxations of an anion, with its vibrations, and its single points in four functionals and with spin–orbit coupling, in PySCF, 2 runs (16 to 17 atoms): 1,476 to 1,524 s each on 8 vCPUs (AMD EPYC).", "ωB97X-D3(BJ) relaxations of a neutral species, with its vibrations, and its single points in four functionals and with spin–orbit coupling, and its ions at that structure, its Hartree–Fock orbitals and its dipole in small fields, in PySCF, 3 runs (1 to 14 atoms): 6 to 732 s each on 4 vCPUs (AMD EPYC).", "CCSD(T) in a quadruple-zeta basis, in PySCF, 6 runs (1 to 3 atoms): 4 to 85 s each on 4 vCPUs (AMD EPYC).", "ωB97X-D3(BJ) relaxations of a cation, with its vibrations, and its single points in four functionals and with spin–orbit coupling, in PySCF, 3 runs (1 to 14 atoms): 4 to 588 s each on 4 vCPUs (AMD EPYC).", "ωB97X-D3(BJ) relaxations of an anion, with its vibrations, and its single points in four functionals and with spin–orbit coupling, in PySCF, 3 runs (1 to 14 atoms): 4 to 656 s each on 4 vCPUs (AMD EPYC).", "CCSD(T) in a quadruple-zeta basis, in PySCF, 6 runs (14 atoms): 559 to 909 s each on 8 vCPUs (AMD EPYC, Intel Xeon)."]}